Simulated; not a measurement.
{"formula": "TlSbB2O6", "space_group": "Cc", "property": "Mössbauer parameters", "of": {"nucleus": "121Sb"}, "method": {"name": "r²SCAN", "program": "dft", "known_error": "In our tests its isomer shifts missed 16 measured ones by 0.5 mm/s on average, and its quadrupole couplings missed 83 measured ones of various elements, three of them Sb's, by 10% in the median."}, "notes": ["The parameters are for atoms at rest. Velocities are for the γ ray of 37.13 keV. The coupling is eQVzz, for the ground level's tabulated quadrupole moment Q of −543 mb (Stone, IAEA, INDC(NDS)-0833, 2021).", "The isomer shift is against InSb, from the density at the nucleus by a straight line that is fitted to the measured shifts of 16 sites. In our tests that line put InSb itself at +0.47 mm/s, and not at zero. How well it ranks similar crystals hasn't been tested.", "Spin–orbit coupling is left out, which can move the gradients at and beside Tl and Sb. In our tests it moved some heavy elements' by next to nothing, and Bi's in Bi₂Se₃ by over half.", "The remaining notes are on the crystal's structure and ground state.", "The gap in r²SCAN is typically 20 to 30% too narrow, by our tests."], "structure": {"cell": {"a": 11.625, "b": 7.185, "c": 7.426, "beta": 124.56}, "sites": [["Tl", "4a", 0, 0.0099, 0], ["Sb", "4a", 0.0933, 0.4857, 0.8306], ["B", "4a", 0.295, 0.1349, -0.0008], ["B", "4a", 0.3257, 0.2051, 0.5864], ["O", "4a", 0.0942, 0.4172, 0.0854], ["O", "4a", 0.1976, 0.2594, 0.8565], ["O", "4a", 0.2493, 0.0501, 0.4677], ["O", "4a", 0.2697, 0.3783, 0.5309], ["O", "4a", 0.4288, 0.1841, 0.1527], ["O", "4a", 0.4614, 0.1941, 0.7643]], "relaxed_in": "r²SCAN", "starting_structure": "a guess, made by putting other elements into another crystal's structure, and relaxing or resizing it with learned potentials"}, "values": {"sites": {"Sb": {"isomer_shift_mm_per_s": 9.05, "quadrupole_coupling_mm_per_s": 3.31, "Vzz_1e21_V_per_m2": -7.55, "asymmetry": 0.78, "Vzz_axis": "towards a neighbouring O"}}}, "ground_state": {"method": "r²SCAN", "program": "dft", "energy_above_hull_meV_per_atom": 2, "magnetic_order": "none"}, "notes_on_the_results": {"notes": ["By Löwdin's projections, Sb's valence shell holds 0.95 s and 1.69 p electrons, of which the p orbital along the axis of Vzz holds 0.57 electrons, and the two across it 0.56 each on average. These counts move charge from anions to cations, so they compare only between sites with like neighbours, and to about 0.03 electron. In our tests an imbalance of under 0.2 electron followed the gradient poorly. In a few test crystals an s electron was worth about −19 mm/s of shift, and a p electron +1."]}, "run_times": {"this_property": ["r²SCAN single point with electric field gradients (20 atoms, 144 k-points): 5 s on 16 vCPUs (AMD EPYC).", "r²SCAN single point (20 atoms, 144 k-points): 7 s on 16 vCPUs (AMD EPYC).", "Together these used 3.2 vCPU-minutes."]}}